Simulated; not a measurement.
{"formula": "In7GaP8", "space_group": "F-43m", "property": "phonon-limited carrier mobility", "of": {"carriers": "holes"}, "method": {"name": "Iterated Boltzmann equation with all phonons and electron–phonon matrix elements in PBEsol at the structure given, dipoles and quadrupoles included, on bands that our own script fitted to HSE06's, with spin–orbit coupling in the bands but not in the permittivities", "program": "ABINIT 10.8.3, and our DFT code for HSE06's bands", "known_error": "It leaves out defects, dopants and two-phonon scattering, and in our tests on ten mobilities it gave 0.7 to 3.2 times the measured value, and typically 1.7 times."}, "notes": ["The mobility is the ordered model's. Order can split the bands' edges, and scattering by disorder is left out, so the disordered alloy's may be several times lower.", "The permittivities are PBEsol's, with its gap widened by 0.86 eV, as much as HSE06 widens it between PBEsol's edges. 1/ε∞ − 1/ε₀, together with the polar phonons' energy, sets how strongly those of long wavelength scatter. The polar phonons that scatter most may lie below the highest. At shorter wavelengths the scattering keeps more of PBEsol's own screening."], "caution": "The crystal's structure or ground state is in some doubt; see the notes after the results.", "structure": {"cell": {"a": 11.661}, "sites": [["In", "4a", 0, 0, 0], ["In", "24g", 0.0004, 0.25, 0.25], ["Ga", "4b", 0.5, 0.5, 0.5], ["P", "16e", 0.3804, 0.3804, 0.3804], ["P", "16e", 0.875, 0.875, 0.875]], "relaxed_in": "r²SCAN+rVV10", "starting_structure": "an ordered model of a disordered alloy, made by putting other elements into a structure from the Materials Project or the Crystallography Open Database and relaxing it with the learned potential PET-OMat"}, "values": {"drift_mobility_300K_cm2_per_V_s": 180, "weighted_mobility_300K_cm2_per_V_s": 160, "diffusion_coefficient_300K_cm2_per_s": 4.7, "momentum_relaxation_time_300K_fs": 61, "acoustic_branches_share_of_resistance_to_nearest_5_percent": 20, "conductivity_mass_300K_in_electron_masses": 0.59, "density_of_states_mass_of_all_valleys_300K_in_electron_masses": 0.93, "effective_density_of_states_300K_1e19_per_cm3": 2.3, "modelled_seebeck_coefficient_at_1e18_per_cm3_300K_microvolt_per_K": 450, "modelled_highest_power_factor_300K_microwatt_per_cm_K2": 22, "electronic_permittivity": 9.5, "static_permittivity": 12.4, "highest_phonon_energy_meV": 43}, "ground_state": {"method": "r²SCAN+rVV10", "program": "our DFT code", "energy_above_hull_meV_per_atom": 14, "magnetic_order": "none"}, "notes_on_the_results": {"notes": ["The holes lie in one valley at Γ. The band nearest the gap holds 91% of the holes, and the next bands hold the rest.", "The Seebeck coefficient and the power factor are from a model with these carriers alone, in which the conductivity is a power of the energy, fitted to the Boltzmann equation's solution. The power factor is the highest within the doping that the model covers, at about 3 × 10¹⁹ per cm³. The model leaves out scattering by dopants, screening by their carriers, and phonon drag. In our tests on 19 samples of seven crystals, within the doping that it covers, the model gave 0.3 to 1.4 times the measured Seebeck coefficients, and typically 0.8 times. It gave 1.2 to 6 times four measured power factors. With a third as many wavevectors the power factor is 14% higher. On that mesh the mobility changes the other way, so the difference comes from the model's fitted exponent or the density-of-states mass.", "With PBEsol's own bands (conductivity mass 0.61 mₑ) and electronic permittivity (11.7), the mobility would be about the same. With a third as many wavevectors for the carriers, the mobility is 7% lower.", "The remaining notes are on the crystal's structure and ground state.", "At its size, the gap in r²SCAN+rVV10 is typically 20 to 40% too narrow, by our tests, and can be under half the real one."]}, "run_times": {"this_property": ["ABINIT, PBEsol search for band valleys with its ground state (16 atoms, bands with spin–orbit coupling): 1.9 h on 32 vCPUs (AMD EPYC).", "ABINIT, PBEsol DFPT electron–phonon coupling with its ground state and iterative Boltzmann mobilities (16 atoms, 2×2×2 q-mesh, k-meshes up to 28×28×28 near the band edge, bands with spin–orbit coupling): 14 h on 60 vCPUs (AMD EPYC)."]}}